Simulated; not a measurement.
{"formula": "Cu2P2O7", "space_group": "C2/m", "property": "magnetic ground state among collinear orders", "method": {"name": "r²SCAN", "program": "dft", "known_error": "On insulators without a U in our tests, it told rightly whether a magnet has a net moment or is an antiferromagnet in 124 of 135, missed measured ordered moments by 0.4 μB on average, and gave an order to 9 of 22 that really have none. Its competing phases and elements may have used any of our builds. Put on one zero, their energies agreed within 0.13 meV per atom in nine of ten, but about one magnetic run in fifty ended in another state."}, "notes": ["The moments are spins alone, and a site's is that within a sphere whose radius is about 0.4 of its atom's shortest bond.", "A label such as O3 counts that element's sites, in the structure's order."], "caution": "Some of these results are doubtful; see the notes after them.", "values": {"magnetic_order": "antiferromagnetic", "kind_of_order_is_decided_in_this_method": true, "net_moment_μB_per_formula_unit": 0.0, "site_moments_μB": {"Cu": [0.71, -0.71], "O3": [0.04, -0.04]}, "list_of_orders": [{"order": "the ground state's order (spins opposed in all of the Cu–Cu pairs at 3.04 Å, none at 3.61 Å and none at 4.58 Å)", "energy_meV_per_magnetic_atom": -20}, {"order": "spins opposed in all of the Cu–Cu pairs at 3.04 Å, all at 3.61 Å and all at 4.58 Å", "energy_meV_per_magnetic_atom": -19.9}, {"order": "spins opposed in all of the Cu–Cu pairs at 3.04 Å, none at 3.61 Å and all at 4.58 Å", "energy_meV_per_magnetic_atom": -11.2}, {"order": "spins opposed in all of the Cu–Cu pairs at 3.04 Å, all at 3.61 Å and none at 4.58 Å", "energy_meV_per_magnetic_atom": -10.5}, {"order": "parallel spins", "energy_meV_per_magnetic_atom": 0}]}, "structure": {"cell": {"a": 6.947, "b": 8.122, "c": 4.576, "beta": 110.08}, "sites": [["Cu", "4g", 0, 0.3118, 0], ["P", "4i", 0.199, 0, 0.4085], ["O", "2c", 0, 0, 0.5], ["O", "4i", 0.3786, 0, 0.7224], ["O", "8j", 0.2018, 0.1551, 0.2275]], "relaxed_in": "r²SCAN", "starting_structure": "a calculated one from the Materials Project"}, "ground_state": {"method": "r²SCAN", "program": "dft", "energy_above_hull_meV_per_atom": 0}, "notes_on_the_results": {"notes": ["By their coarse meshes of k-points, the list's energies can be several meV off.", "The crystal's relaxation began in space group C2 with 11 atoms in the primitive cell, and ended within 0.03 Å of the higher symmetry of space group C2/m.", "Spins are opposed in all of the Cu–Cu pairs at 3.06 Å and in none at 3.62 Å. The spins form alternating (011) layers, 1.9 Å apart.", "This is the lowest state found from 13 collinear starts. The list's distances and energies, per Cu, are from rougher runs with fewer k-points, on the structure relaxed from parallel spins. With the two compared states relaxed and with the full k-points, this state lies 21 meV per Cu below parallel spins. The list leaves out further states, from −10.3 up.", "Without a U, the gap in r²SCAN of a compound with moments on an open d shell can be several times too narrow."]}}